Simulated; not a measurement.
{"formula": "PbO2", "space_group": "P4_2/mnm", "property": "relaxed structure and ground state", "method": {"name": "B3LYP", "program": "dft", "in_general": "The crystal is relaxed with density functional theory in a plane-wave PAW code, using B3LYP, a hybrid functional that was fitted to molecules, with a fifth of exact exchange, with spin. DFT starts from a learned potential's guess (PET-MAD or PET-OMat) where that lies near the starting structure, and from the starting structure too where the guess goes far. A few collinear magnetic orders are tried wherever a moment survives, and the relaxation keeps the starting symmetry unless such an order lowers it. All this is at 0 K, for perfectly ordered crystals, without zero-point energy, spin–orbit coupling, a Hubbard U or long-range dispersion forces. Here r²SCAN relaxes each crystal first and searches its magnetic orders. B3LYP then relaxes it again on a coarser k-mesh, and its energy is corrected to the usual mesh by the change that r²SCAN shows between the two. In HSE06, where we tested it, that leaves an error of about 2 meV per atom in an insulator, and up to 20 in a metal. Where both functionals give a crystal no moments and a gap of over 0.15 eV, and r²SCAN shows that the coarser mesh displaces its structure, that is corrected in the same way."}, "values": {"volume_Å3_per_atom": 14.42, "density_g_per_cm3": 9.18, "formation_energy_eV_per_atom": -0.802, "band_gap_eV": 0.29, "least_direct_gap_eV": 0.31, "magnetic_order": "none"}, "structure": {"cell": {"a": 5.04, "c": 3.406}, "sites": [["Pb", "2a", 0, 0, 0], ["O", "4f", 0.3077, 0.3077, 0]], "relaxed_in": "B3LYP", "starting_structure": "a measured one from the Crystallography Open Database", "before_relaxation": {"space_group": "P4_2/mnm", "cell": {"a": 4.958, "c": 3.388}, "sites": [["Pb", "2a", 0, 0, 0], ["O", "4f", 0.3072, 0.3072, 0]]}}, "measured": ["Measured at an unlisted temperature: a = 4.958 Å and c = 3.388 Å (Bolzan et al., Acta Crystallographica B, 1997; COD 9014175). The relaxed volume is 3.9% larger. In the measured cell, the relaxed fractional coordinates put every atom within 0.01 Å of its measured place."], "notes_on_the_results": {"notes": ["Relaxed PbO₂: space group P4_2/mnm, 6 atoms in the primitive cell, 14.42 Å³ per atom, 9.18 g/cm³", "Neighbours: Pb has 6 O at 2.19 Å [PbO₆ octahedron, angles 78 to 102°]. O has 3 Pb at 2.19 Å. The shortest Pb–Pb distance is 3.41 Å.", "Formation energy: −0.802 eV per atom, from fcc Pb (space group Fm-3m) and O₂ molecules.", "Magnetism: no moments.", "r²SCAN had relaxed the crystal to 14.10 Å³ per atom.", "Band gap (B3LYP): 0.29 eV, indirect, from R to Γ. The least direct gap is 0.31 eV, at Γ. On this structure r²SCAN has no gap."]}, "run_times": {"this_calculation": ["r²SCAN single point, 7 runs (6 atoms): from 4 s (432 k-points) to 9 s (980 k-points) on 4 vCPUs, summing to 39 s.", "r²SCAN relaxation (6 atoms, 192 k-points, 6 steps): 8 s on 4 vCPUs (Intel Xeon Platinum 8375C).", "B3LYP relaxation (6 atoms, 128 k-points, 6 steps): 44 s on 16 vCPUs (AMD EPYC).", "r²SCAN single point with band energies, 3 runs (6 atoms, 504 k-points): from 8 s (bands at 26 k-points) to 11 s (bands at 244 k-points) on 4 vCPUs (Intel Xeon), summing to 28 s.", "r²SCAN single point with band energies (6 atoms, 504 k-points, bands at 740 k-points): 7 s on 16 vCPUs (AMD EPYC).", "B3LYP single point (6 atoms, 250 k-points): 12 s on 16 vCPUs (AMD EPYC).", "B3LYP single point with band energies, 3 runs (6 atoms, 250 k-points): from 11 s to 16 s (both of those: bands at 3 k-points) on 16 vCPUs (AMD EPYC), summing to 42 s.", "Together these used 33 vCPU-minutes."]}}